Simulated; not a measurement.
{"formula": "CaSnSiO5", "space_group": "C2/c", "property": "the elastic constants, and the bulk, shear and Young's moduli", "method": {"name": "small strains, starting from the crystal as relaxed in vdW-DF-cx", "program": "VASP 6.6.1", "run_in": "vdW-DF-cx", "as_run": ["VASP strained the relaxed crystal, in vdW-DF-cx."], "in_general": "The cell is strained slightly along each independent direction, its atoms are relaxed, and the elastic constants are read from the stresses, in the ground state's own method and magnetic order. The moduli are Hill's means for a dense polycrystal at 0 K. They say how a perfect crystal gives at first, and nothing of when it yields or breaks. Our DFT code, VASP or ABINIT gives the forces and stresses, and our own scripts fit the constants to them. Outside our DFT code they also relax the atoms, and they correct VASP's stress for its cutoff."}, "notes": ["VASP strained the relaxed crystal, in vdW-DF-cx."], "caution": "Some of these results are doubtful; see the notes after them.", "structure": {"cell": {"a": 6.68, "b": 8.937, "c": 7.153, "beta": 113.3}, "sites": [["Ca", "4e", 0, 0.339, 0.25], ["Sn", "4a", 0, 0, 0], ["Si", "4e", 0, 0.6821, 0.25], ["O", "4e", 0, 0.0907, 0.25], ["O", "8f", 0.1139, 0.2122, 0.6295], ["O", "8f", 0.1733, 0.4329, 0.9171]], "relaxed_in": "vdW-DF-cx", "starting_structure": "a measured one from the Crystallography Open Database"}, "values": {"bulk_modulus_in_GPa": null, "shear_modulus_in_GPa": null, "Young's_modulus_in_GPa": null}, "notes_on_the_results": {"notes": ["Stiffness: a strain of about 1% moves atoms by up to 0.23 Å, too far for the stresses to be taken as linear in it, so there are no reliable elastic constants. The crystal is very soft along that motion, or unstable. Atoms of the site Ca move furthest, one of them roughly along c, under the strain ε₅ = −1.5%, ε₆ = +1.5% (x along a and y in the plane of a and b).", "A linear fit to the stresses all the same gives, in GPa, C₁₁ = 183, C₁₂ = 72.4, C₁₃ = 59.6, C₂₂ = 299, C₂₃ = 88.7, C₃₃ = 196, C₄₄ = 30.9, C₅₅ = 77.7, C₆₆ = 4.9, C₁₅ = 36.8, C₂₅ = 3.9, C₃₅ = −13.2, C₄₆ = 48.4 (atoms relaxed under strains of about 1%, x along a and y in the plane of a and b). By those the crystal would be mechanically unstable. These numbers may be far off, and don't count as results."]}, "run_times": {"this_calculation": ["The learned potential PET-OMat, finite-difference Hessian to precondition DFT's relaxation, 8 runs (16 atoms): 9 to 11 s each on 4 vCPUs (AMD EPYC), summing to 80 s.", "VASP, vdW-DF-cx relaxation in a fixed cell for the elastic constants, 8 runs (16 atoms, 100 k-points): from 2.5 min (2 steps) to 53 min (11 steps) on 32 vCPUs, summing to 1.8 h.", "Together these used 59 vCPU-hours."]}}